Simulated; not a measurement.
{"formula": "Sr2Cu(OH)6", "space_group": "P2_1/c", "property": "infrared spectrum", "method": {"name": "r²SCAN, from the harmonic vibrations at Γ and the Born charges, with those charges from Berry phases, and with the electronic permittivity in HSE06", "program": "dft", "known_error": "In our tests of r²SCAN on 200 measured infrared and Raman lines of 41 crystals, half of the frequencies were within 1.6% and nine in ten within 7%, soft ones worst, but no intensity was compared with a measurement; none of those tests was on a magnet."}, "notes": ["In our tests HSE06's electronic permittivity was 5% below the measured one in MnO, and 7 to 25% below PBEsol+U's in four oxides.", "By symmetry, the optical modes are 21Ag + 21Bg, seen in Raman spectra alone; and 23Au + 22Bu, seen in infrared spectra alone.", "Only a few kinds of bond are examined in naming a mode's motion, so it may also stretch others.", "The lines are at their harmonic, transverse frequencies. Stability away from Γ wasn't calculated. Intensities are areas, averaged over directions and for a mole of the formula as it's written. A relative one has the largest as 100, and is null where symmetry forbids the line. Brackets give the direction of the field that is absorbed. Only the main shares of the kinetic energy are given.", "Harmonic stretches of bonds to H lie several per cent above the real ones.", "The remaining notes are on the crystal's structure and ground state.", "r²SCAN can choose the wrong magnetic order, or give one to a crystal that really has none."], "caution": "The crystal's structure or ground state is in some doubt; see the notes after the results.", "structure": {"cell": {"a": 5.749, "b": 6.198, "c": 9.673, "beta": 124.34}, "sites": [["Sr", "4e", 0.2888, 0.076, 0.7486], ["Cu", "2a", 0, 0, 0], ["O", "4e", 0.1268, 0.0327, 0.2347], ["O", "4e", 0.1985, 0.7245, 0.0463], ["O", "4e", 0.4434, 0.2374, 0.0648], ["H", "4e", 0.2707, 0.5777, 0.7998], ["H", "4e", 0.2864, 0.7258, -0.0156], ["H", "4e", 0.3174, 0.1651, 0.4748]], "relaxed_in": "r²SCAN", "starting_structure": "a measured one from the Crystallography Open Database"}, "values": {"infrared_active_lines": 45, "strongest_line_cm-1": 3478, "its_intensity_km_per_mol": 2105, "total_intensity_km_per_mol": 9524, "highest_polar_longitudinal_frequency_cm-1": 3697, "lines": [{"frequency_cm-1": 93, "symmetry": "Bu (⊥ b)", "relative_intensity": 2, "raman_active": false, "kinetic_energy": "Cu 40%, Sr 36%, O 23%"}, {"frequency_cm-1": 97, "symmetry": "Bg", "relative_intensity": null, "raman_active": true, "kinetic_energy": "Sr 89%"}, {"frequency_cm-1": 98, "symmetry": "Au (∥ b)", "relative_intensity": 0, "raman_active": false, "kinetic_energy": "Sr 66%, O 23%"}, {"frequency_cm-1": 101, "symmetry": "Ag", "relative_intensity": null, "raman_active": true, "kinetic_energy": "Sr 91%"}, {"frequency_cm-1": 103, "symmetry": "Au (∥ b)", "relative_intensity": 0, "raman_active": false, "kinetic_energy": "Cu 47%, Sr 41%"}, {"frequency_cm-1": 114, "symmetry": "Ag", "relative_intensity": null, "raman_active": true, "kinetic_energy": "Sr 88%"}, {"frequency_cm-1": 118, "symmetry": "Ag", "relative_intensity": null, "raman_active": true, "kinetic_energy": "Sr 96%"}, {"frequency_cm-1": 123, "symmetry": "Bu (⊥ b)", "relative_intensity": 12, "raman_active": false, "kinetic_energy": "Cu 36%, Sr 33%, O 29%"}, {"frequency_cm-1": 128, "symmetry": "Au (∥ b)", "relative_intensity": 0, "raman_active": false, "kinetic_energy": "Sr 64%, Cu 19%, O 16%"}, {"frequency_cm-1": 131, "symmetry": "Bg", "relative_intensity": null, "raman_active": true, "kinetic_energy": "Sr 77%, O 22%"}, {"frequency_cm-1": 137, "symmetry": "Au (∥ b)", "relative_intensity": 0, "raman_active": false, "kinetic_energy": "Cu 63%, O 34%"}, {"frequency_cm-1": 139, "symmetry": "Bu (⊥ b)", "relative_intensity": 8, "raman_active": false, "kinetic_energy": "Sr 42%, Cu 35%, O 22%"}, {"frequency_cm-1": 144, "symmetry": "Bg", "relative_intensity": null, "raman_active": true, "kinetic_energy": "Sr 94%"}, {"frequency_cm-1": 156, "symmetry": "Au (∥ b)", "relative_intensity": 0, "raman_active": false, "kinetic_energy": "Cu 38%, O 33%, Sr 27%"}, {"frequency_cm-1": 169, "symmetry": "Bu (⊥ b)", "relative_intensity": 1, "raman_active": false, "kinetic_energy": "Cu 38%, O 38%, Sr 21%"}, {"frequency_cm-1": 172, "symmetry": "Au (∥ b)", "relative_intensity": 7, "raman_active": false, "kinetic_energy": "O 64%, Sr 28%", "motion": "shifts OH groups"}, {"frequency_cm-1": 173, "symmetry": "Bu (⊥ b)", "relative_intensity": 15, "raman_active": false, "kinetic_energy": "O 43%, Sr 39%, Cu 17%"}, {"frequency_cm-1": 174, "symmetry": "Ag", "relative_intensity": null, "raman_active": true, "kinetic_energy": "O 95%", "motion": "shifts OH groups"}, {"frequency_cm-1": 176, "symmetry": "Bg", "relative_intensity": null, "raman_active": true, "kinetic_energy": "O 90%", "motion": "shifts OH groups"}, {"frequency_cm-1": 186, "symmetry": "Ag", "relative_intensity": null, "raman_active": true, "kinetic_energy": "O 91%", "motion": "shifts OH groups"}, {"frequency_cm-1": 198, "symmetry": "Bu (⊥ b)", "relative_intensity": 6, "raman_active": false, "kinetic_energy": "O 88%", "motion": "shifts OH groups"}, {"frequency_cm-1": 202, "symmetry": "Bg", "relative_intensity": null, "raman_active": true, "kinetic_energy": "O 94%", "motion": "shifts OH groups"}, {"frequency_cm-1": 208, "symmetry": "Au (∥ b)", "relative_intensity": 6, "raman_active": false, "kinetic_energy": "O 73%, Cu 16%", "motion": "shifts OH groups"}, {"frequency_cm-1": 224, "symmetry": "Bg", "relative_intensity": null, "raman_active": true, "kinetic_energy": "O 92%", "motion": "shifts OH groups"}, {"frequency_cm-1": 229, "symmetry": "Ag", "relative_intensity": null, "raman_active": true, "kinetic_energy": "O 96%", "motion": "shifts OH groups"}, {"frequency_cm-1": 246, "symmetry": "Bu (⊥ b)", "relative_intensity": 8, "raman_active": false, "kinetic_energy": "O 82%", "motion": "shifts OH groups"}, {"frequency_cm-1": 253, "symmetry": "Bg", "relative_intensity": null, "raman_active": true, "kinetic_energy": "O 87%", "motion": "shifts OH groups"}, {"frequency_cm-1": 258, "symmetry": "Au (∥ b)", "relative_intensity": 0, "raman_active": false, "kinetic_energy": "O 95%", "motion": "shifts OH groups"}, {"frequency_cm-1": 262, "symmetry": "Ag", "relative_intensity": null, "raman_active": true, "kinetic_energy": "O 91%", "motion": "shifts OH groups"}, {"frequency_cm-1": 274, "symmetry": "Au (∥ b)", "relative_intensity": 8, "raman_active": false, "kinetic_energy": "O 79%", "motion": "shifts OH groups"}, {"frequency_cm-1": 275, "symmetry": "Bu (⊥ b)", "relative_intensity": 6, "raman_active": false, "kinetic_energy": "O 78%", "motion": "shifts OH groups"}, {"frequency_cm-1": 277, "symmetry": "Ag", "relative_intensity": null, "raman_active": true, "kinetic_energy": "O 93%", "motion": "shifts OH groups"}, {"frequency_cm-1": 293, "symmetry": "Bg", "relative_intensity": null, "raman_active": true, "kinetic_energy": "O 90%", "motion": "shifts OH groups"}, {"frequency_cm-1": 293, "symmetry": "Ag", "relative_intensity": null, "raman_active": true, "kinetic_energy": "O 89%", "motion": "shifts OH groups"}, {"frequency_cm-1": 302, "symmetry": "Au (∥ b)", "relative_intensity": 0, "raman_active": false, "kinetic_energy": "O 90%", "motion": "shifts OH groups"}, {"frequency_cm-1": 315, "symmetry": "Bu (⊥ b)", "relative_intensity": 0, "raman_active": false, "kinetic_energy": "O 88%", "motion": "shifts OH groups"}, {"frequency_cm-1": 319, "symmetry": "Bg", "relative_intensity": null, "raman_active": true, "kinetic_energy": "O 94%", "motion": "shifts OH groups"}, {"frequency_cm-1": 325, "symmetry": "Bu (⊥ b)", "relative_intensity": 3, "raman_active": false, "kinetic_energy": "O 82%", "motion": "shifts OH groups"}, {"frequency_cm-1": 327, "symmetry": "Ag", "relative_intensity": null, "raman_active": true, "kinetic_energy": "O 94%", "motion": "shifts OH groups"}, {"frequency_cm-1": 335, "symmetry": "Au (∥ b)", "relative_intensity": 2, "raman_active": false, "kinetic_energy": "O 82%", "motion": "shifts OH groups"}, {"frequency_cm-1": 339, "symmetry": "Ag", "relative_intensity": null, "raman_active": true, "kinetic_energy": "O 91%", "motion": "shifts OH groups"}, {"frequency_cm-1": 342, "symmetry": "Bg", "relative_intensity": null, "raman_active": true, "kinetic_energy": "O 84%", "motion": "shifts OH groups"}, {"frequency_cm-1": 343, "symmetry": "Au (∥ b)", "relative_intensity": 2, "raman_active": false, "kinetic_energy": "O 87%", "motion": "shifts OH groups"}, {"frequency_cm-1": 370, "symmetry": "Bu (⊥ b)", "relative_intensity": 3, "raman_active": false, "kinetic_energy": "O 81%", "motion": "shifts OH groups"}, {"frequency_cm-1": 392, "symmetry": "Bg", "relative_intensity": null, "raman_active": true, "kinetic_energy": "O 93%", "motion": "shifts OH groups"}, {"frequency_cm-1": 448, "symmetry": "Au (∥ b)", "relative_intensity": 1, "raman_active": false, "kinetic_energy": "O 69%, Cu 27%", "motion": "shifts OH groups"}, {"frequency_cm-1": 454, "symmetry": "Bu (⊥ b)", "relative_intensity": 11, "raman_active": false, "kinetic_energy": "O 76%, Cu 21%", "motion": "shifts OH groups"}, {"frequency_cm-1": 464, "symmetry": "Bu (⊥ b)", "relative_intensity": 3, "raman_active": false, "kinetic_energy": "O 75%, Cu 23%", "motion": "shifts OH groups"}, {"frequency_cm-1": 468, "symmetry": "Bg", "relative_intensity": null, "raman_active": true, "kinetic_energy": "O 94%", "motion": "shifts OH groups"}, {"frequency_cm-1": 473, "symmetry": "Au (∥ b)", "relative_intensity": 9, "raman_active": false, "kinetic_energy": "O 76%, Cu 22%", "motion": "shifts OH groups"}, {"frequency_cm-1": 475, "symmetry": "Ag", "relative_intensity": null, "raman_active": true, "kinetic_energy": "O 96%", "motion": "shifts OH groups"}, {"frequency_cm-1": 590, "symmetry": "Ag", "relative_intensity": null, "raman_active": true, "kinetic_energy": "H 94%", "motion": "turns OH groups"}, {"frequency_cm-1": 610, "symmetry": "Bu (⊥ b)", "relative_intensity": 17, "raman_active": false, "kinetic_energy": "H 96%", "motion": "turns OH groups"}, {"frequency_cm-1": 612, "symmetry": "Au (∥ b)", "relative_intensity": 3, "raman_active": false, "kinetic_energy": "H 95%", "motion": "turns OH groups"}, {"frequency_cm-1": 614, "symmetry": "Bg", "relative_intensity": null, "raman_active": true, "kinetic_energy": "H 89%", "motion": "turns OH groups"}, {"frequency_cm-1": 749, "symmetry": "Bu (⊥ b)", "relative_intensity": 10, "raman_active": false, "kinetic_energy": "H 98%", "motion": "turns OH groups"}, {"frequency_cm-1": 761, "symmetry": "Au (∥ b)", "relative_intensity": 1, "raman_active": false, "kinetic_energy": "H 99%", "motion": "turns OH groups"}, {"frequency_cm-1": 775, "symmetry": "Ag", "relative_intensity": null, "raman_active": true, "kinetic_energy": "H 98%", "motion": "turns OH groups"}, {"frequency_cm-1": 775, "symmetry": "Bg", "relative_intensity": null, "raman_active": true, "kinetic_energy": "H 98%", "motion": "turns OH groups"}, {"frequency_cm-1": 871, "symmetry": "Ag", "relative_intensity": null, "raman_active": true, "kinetic_energy": "H 97%", "motion": "turns OH groups"}, {"frequency_cm-1": 886, "symmetry": "Bg", "relative_intensity": null, "raman_active": true, "kinetic_energy": "H 98%", "motion": "turns OH groups"}, {"frequency_cm-1": 888, "symmetry": "Au (∥ b)", "relative_intensity": 12, "raman_active": false, "kinetic_energy": "H 95%", "motion": "turns OH groups"}, {"frequency_cm-1": 890, "symmetry": "Bu (⊥ b)", "relative_intensity": 10, "raman_active": false, "kinetic_energy": "H 96%", "motion": "turns OH groups"}, {"frequency_cm-1": 910, "symmetry": "Bg", "relative_intensity": null, "raman_active": true, "kinetic_energy": "H 95%", "motion": "turns OH groups"}, {"frequency_cm-1": 934, "symmetry": "Ag", "relative_intensity": null, "raman_active": true, "kinetic_energy": "H 95%", "motion": "turns OH groups"}, {"frequency_cm-1": 935, "symmetry": "Au (∥ b)", "relative_intensity": 3, "raman_active": false, "kinetic_energy": "H 96%", "motion": "turns OH groups"}, {"frequency_cm-1": 948, "symmetry": "Bu (⊥ b)", "relative_intensity": 12, "raman_active": false, "kinetic_energy": "H 96%", "motion": "turns OH groups"}, {"frequency_cm-1": 992, "symmetry": "Bu (⊥ b)", "relative_intensity": 4, "raman_active": false, "kinetic_energy": "H 95%", "motion": "turns OH groups"}, {"frequency_cm-1": 1001, "symmetry": "Au (∥ b)", "relative_intensity": 2, "raman_active": false, "kinetic_energy": "H 94%", "motion": "turns OH groups"}, {"frequency_cm-1": 1029, "symmetry": "Bg", "relative_intensity": null, "raman_active": true, "kinetic_energy": "H 96%", "motion": "turns OH groups"}, {"frequency_cm-1": 1030, "symmetry": "Ag", "relative_intensity": null, "raman_active": true, "kinetic_energy": "H 96%", "motion": "turns OH groups"}, {"frequency_cm-1": 1086, "symmetry": "Bu (⊥ b)", "relative_intensity": 11, "raman_active": false, "kinetic_energy": "H 97%", "motion": "turns OH groups"}, {"frequency_cm-1": 1102, "symmetry": "Ag", "relative_intensity": null, "raman_active": true, "kinetic_energy": "H 97%", "motion": "turns OH groups"}, {"frequency_cm-1": 1103, "symmetry": "Au (∥ b)", "relative_intensity": 0, "raman_active": false, "kinetic_energy": "H 97%", "motion": "turns OH groups"}, {"frequency_cm-1": 1122, "symmetry": "Bg", "relative_intensity": null, "raman_active": true, "kinetic_energy": "H 96%", "motion": "turns OH groups"}, {"frequency_cm-1": 3371, "symmetry": "Ag", "relative_intensity": null, "raman_active": true, "kinetic_energy": "H 94%", "motion": "stretches O–H"}, {"frequency_cm-1": 3376, "symmetry": "Bu (⊥ b)", "relative_intensity": 66, "raman_active": false, "kinetic_energy": "H 94%", "motion": "stretches O–H"}, {"frequency_cm-1": 3377, "symmetry": "Au (∥ b)", "relative_intensity": 45, "raman_active": false, "kinetic_energy": "H 94%", "motion": "stretches O–H"}, {"frequency_cm-1": 3385, "symmetry": "Bg", "relative_intensity": null, "raman_active": true, "kinetic_energy": "H 94%", "motion": "stretches O–H"}, {"frequency_cm-1": 3477, "symmetry": "Ag", "relative_intensity": null, "raman_active": true, "kinetic_energy": "H 94%", "motion": "stretches O–H"}, {"frequency_cm-1": 3478, "symmetry": "Bu (⊥ b)", "relative_intensity": 100, "raman_active": false, "kinetic_energy": "H 94%", "motion": "stretches O–H"}, {"frequency_cm-1": 3481, "symmetry": "Bg", "relative_intensity": null, "raman_active": true, "kinetic_energy": "H 94%", "motion": "stretches O–H"}, {"frequency_cm-1": 3481, "symmetry": "Au (∥ b)", "relative_intensity": 1, "raman_active": false, "kinetic_energy": "H 94%", "motion": "stretches O–H"}, {"frequency_cm-1": 3685, "symmetry": "Ag", "relative_intensity": null, "raman_active": true, "kinetic_energy": "H 94%", "motion": "stretches O–H"}, {"frequency_cm-1": 3687, "symmetry": "Bu (⊥ b)", "relative_intensity": 26, "raman_active": false, "kinetic_energy": "H 94%", "motion": "stretches O–H"}, {"frequency_cm-1": 3688, "symmetry": "Au (∥ b)", "relative_intensity": 11, "raman_active": false, "kinetic_energy": "H 94%", "motion": "stretches O–H"}, {"frequency_cm-1": 3689, "symmetry": "Bg", "relative_intensity": null, "raman_active": true, "kinetic_energy": "H 94%", "motion": "stretches O–H"}]}, "ground_state": {"method": "r²SCAN", "program": "dft", "energy_above_hull_meV_per_atom": 0, "magnetic_order": "antiferromagnetic", "kind_of_order_is_decided_in_this_method": false}, "notes_on_the_results": {"notes": ["The Born charges, as means over directions and each element's atoms, are 2.47 for Sr, 1.69 for Cu, −1.61 for O and 0.50 for H. A line's dipole needn't follow from the mean Born charges, since their principal values run from 1.28 to 1.95 for Cu, from −1.92 to −1.31 for O and from 0.20 to 1.11 for H.", "The remaining notes are on the crystal's structure and ground state.", "The magnetic order is undecided, since the lowest states are too close to rank with confidence.", "The gap depends on the order: in r²SCAN and on the same k-points, another state, with a net moment of 1.0 μB per formula unit, has a gap that is 0.14 eV narrower.", "Without a U, the gap in r²SCAN of a compound with moments on an open d shell can be several times too narrow."]}, "run_times": {"this_property": ["r²SCAN finite-difference Γ-point phonons with their ground state (30 atoms, 60 k-points, spin-polarised): 4.0 min on one H100 GPU.", "r²SCAN single point with Berry-phase polarisation, 4 runs (30 atoms, 100 k-points, spin-polarised): 11 to 14 s each on one H100 GPU, summing to 48 s.", "r²SCAN single point with Berry-phase polarisation, 40 runs (30 atoms, 100 k-points, spin-polarised): 2.9 to 9.3 min each on 4 vCPUs, summing to 3.4 h.", "r²SCAN single point with Berry-phase polarisation, 2 runs (30 atoms, 100 k-points, spin-polarised): 2.2 to 2.3 min each on 16 vCPUs (Intel Xeon).", "HSE06 single point (30 atoms, 18 k-points, spin-polarised): 46 s on 16 vCPUs (AMD EPYC).", "HSE06 DFPT permittivity and Born charges with their ground state (30 atoms, 18 k-points, spin-polarised): 5.5 min on 32 vCPUs (AMD EPYC).", "Together these used 18 vCPU-hours and 4.8 min of an H100."]}}